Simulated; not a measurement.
{"material": "Cu on 3C-SiC(110)", "family": "contacts to silicon carbide", "design": {"semiconductor": "3C-SiC", "face": "(110)", "contact": "Cu"}, "name": "Cu on 3C-SiC(110)", "semiconductor": "3C-SiC", "semiconductor_face": "(110)", "contact": "Cu", "contact_structure": "fcc", "contact_space_group": "Fm-3m", "spin": "none, so any magnetic order is left out", "terminating_element": null, "segregated_element": null, "method": "Periodic cells of alternating semiconductor and contact, each with two interfaces and its own orientation of the contact, which takes the strain. The learned potential PET-MAD chose each cell's endings and arrangement. Our DFT code then relaxed all but the semiconductor's middle in r²SCAN (PAW, 480 eV). A barrier joins r²SCAN's Fermi level to the bulk's HSE06 band edges through the electrostatic potential in that middle, with spin–orbit coupling in the valence edge. It and the interface energy are means of the cell's two interfaces. The interface energy is against the bulk semiconductor and the strained contact, whose strain energy is the learned potential's, at the chemical potentials given, which are in the middle of any range that is left free, and against the pure element for any added atoms. That with no reservoir has each cell at the potentials that favour it least, of those that the two crystals allow. A relaxation has settled once its forces are under 0.12 eV/Å and the next step promises under 0.03 eV, or once they are under 0.35 eV/Å and two steps have gained under 0.03 eV.", "check_against_measurements": {"summary": "This method failed its comparison with measurements on such contacts. Against 8 published barriers of cleanly laid or reacted contacts on bare 6H-SiC, it was 0.39 eV off (root mean square), and 0.18 eV too high on average. Seven more, on oxygen-covered 3C-SiC, were 0.71 eV too low. Over all 15, the difference between two contacts was 0.51 eV off, which is worse than the 0.41 eV of predicting none, and had the right sign in only 12 of 23 pairs that differ by 0.2 eV or more. Most compounds, and interface energies, are unchecked. The calculated gaps are 0.11 to 0.14 eV under the measured ones in Hara's thesis (Kyoto University). So these values are this method's, and aren't known to be a real contact's.", "properties": {}}, "notes": ["every interface is clean and at 0 K; the search lets the outer 3 to 4 Å of each crystal mix, which for a reactive metal can take up most or all of the contact, as that may be only 11 Å thick", "the search is short and can miss the lowest arrangement, and the barriers have no image lowering or band bending", "the k-mesh is shifted to leave out the zone's centre, so states at a band's very edge aren't sampled; a negative barrier means that the Fermi level lies in the band, and its size is rough", "VASP supplied the band edges' small steps from the k-mesh to the true extrema, and the spin–orbit shift"], "electron_barrier_eV": 0.68, "hole_barrier_eV": 1.54, "hse06_band_gap_eV": 2.22, "interface_energy_J_per_m2": 2.44, "interface_energy_with_no_reservoir_J_per_m2": 2.51, "values_are": "means over the cells", "cells_without_a_result": 0, "barrier_standard_error_eV": 0.14, "barrier_standard_error_is": "from the 0.27 eV by which such a contact's cells usually scatter", "chemical_potentials_against_the_elements_eV": {"Si": -0.36, "C": -0.36, "Cu": 0.0}, "cells": [{"contact_face": "(311)", "contact_strains_percent": [3.8, -2.6], "area_angstrom2": 53.6, "formula": "C48Cu60Si48", "electron_barrier_eV": 0.83, "hole_barrier_eV": 1.39, "interface_energy_J_per_m2": 2.26, "rough_electron_barriers_at_the_semiconductors_upper_and_lower_faces_from_the_field_in_its_middle_eV": [0.76, 0.9], "k_mesh": [4, 4, 1], "largest_force_eV_per_angstrom": 0.038, "relaxation_settled": true, "thickest_mixed_layer_angstrom": 0.0, "contact_atoms": 60, "contact_atoms_over_3.6_angstrom_from_the_semiconductors": 40, "structure_from_the_learned_potential": {"lattice_angstrom": [[6.157, 4.354, 0.0], [-6.157, 4.354, 0.0], [0.847, 2.227, 31.501]], "species": ["Cu", "Cu", "Cu", "Cu", "Cu", "Cu", "Cu", "Cu", "Cu", "Cu", "Cu", "Cu", "Cu", "Cu", "Cu", "Cu", "Cu", "Cu", "Cu", "Cu", "Si", "Si", "Si", "Si", "C", "C", "C", "C", "Si", "C", "C", "C", "C", "Si", "Si", "Si", "Si", "C", "Si", "C", "Si", "C", "Si", "C", "Si", "C", "Si", "C", "Si", "C", "Si", "C", "Si", "C", "Si", "C", "Si", "C", "Si", "C", "Si", "C", "Si", "C", "Si", "C", "Si", "C", "Si", "C", "Si", "C", "Si", "C", "Si", "C", "Si", "C", "Si", "C", "Si", "C", "Si", "C", "Si", "C", "Si", "C", "Si", "C", "Si", "C", "Si", "C", "Si", "C", "Si", "C", "Si", "C", "Si", "C", "Si", "C", "Si", "C", "C", "Si", "C", "C", "Si", "Si", "C", "C", "Si", "Si", "Cu", "Cu", "Cu", "Cu", "Cu", "Cu", "Cu", "Cu", "Cu", "Cu", "Cu", "Cu", "Cu", "Cu", "Cu", "Cu", "Cu", "Cu", "Cu", "Cu", "Cu", "Cu", "Cu", "Cu", "Cu", "Cu", "Cu", "Cu", "Cu", "Cu", "Cu", "Cu", "Cu", "Cu", "Cu", "Cu", "Cu", "Cu", "Cu", "Cu"], "cartesian_positions_angstrom": [[-3.066, 6.053, -13.098], [-0.582, 6.054, -13.072], [0.607, 1.7, -13.07], [-1.85, 1.714, -12.992], [1.877, 6.067, -12.995], [-4.289, 4.063, -12.017], [-1.842, 4.064, -12.018], [0.622, 4.065, -12.014], [5.558, 4.064, -12.013], [3.09, 4.07, -12.0], [-1.819, 6.419, -10.971], [1.842, 2.067, -10.969], [0.653, 6.451, -10.852], [-0.629, 2.099, -10.846], [3.091, 6.511, -10.667], [-0.602, 4.554, -9.874], [-5.533, 4.551, -9.875], [-3.069, 4.62, -9.863], [1.856, 4.446, -9.818], [4.326, 4.44, -9.814], [-1.547, 6.536, -8.497], [1.547, 2.185, -8.496], [1.535, 6.557, -8.456], [-1.534, 2.203, -8.454], [3.079, 3.294, -8.474], [-0.01, 7.612, -8.466], [0.009, 3.256, -8.464], [-3.078, 3.228, -8.449], [-3.079, 4.353, -6.948], [-1.544, 5.438, -6.935], [-4.614, 5.439, -6.935], [1.533, 5.429, -6.928], [4.623, 5.428, -6.928], [-0.004, 4.351, -6.94], [0.005, -0.002, -6.94], [3.078, 4.356, -6.929], [1.54, 6.535, -5.39], [-0.001, 3.267, -5.387], [-1.539, 6.533, -5.394], [-3.078, 3.269, -5.391], [-1.539, 2.181, -5.39], [3.079, 3.267, -5.385], [1.54, 2.18, -5.393], [0.001, 7.621, -5.387], [-3.079, 4.354, -3.848], [1.539, 5.442, -3.848], [0.0, 0.0, -3.848], [-1.539, 5.442, -3.848], [0.0, 4.354, -3.848], [-1.539, 1.088, -3.848], [3.079, 4.354, -3.848], [1.539, 1.088, -3.848], [-1.539, 6.531, -2.309], [-3.079, 3.265, -2.309], [1.539, 2.177, -2.309], [0.0, 7.619, -2.309], [1.539, 6.531, -2.309], [0.0, 3.265, -2.309], [-1.539, 2.177, -2.309], [3.079, 3.265, -2.309], [-6.157, 4.354, -0.77], [-1.539, 5.442, -0.77], [3.079, 4.354, -0.77], [1.539, 1.088, -0.77], [-3.079, 4.354, -0.77], [1.539, 5.442, -0.77], [0.0, 4.354, -0.77], [-1.539, 1.088, -0.77], [1.539, 2.177, 0.77], [0.0, 7.619, 0.77], [-1.539, 2.177, 0.77], [3.079, 3.265, 0.77], [-1.539, 6.531, 0.77], [-3.079, 3.265, 0.77], [1.539, 6.531, 0.77], [0.0, 3.265, 0.77], [3.079, 4.354, 2.309], [1.539, 1.088, 2.309], [0.0, 4.354, 2.309], [-1.539, 1.088, 2.309], [-6.157, 4.354, 2.309], [-1.539, 5.442, 2.309], [-3.079, 4.354, 2.309], [1.539, 5.442, 2.309], [-1.539, 2.177, 3.848], [3.079, 3.265, 3.848], [1.539, 6.531, 3.848], [0.0, 3.265, 3.848], [1.539, 2.177, 3.848], [0.0, 7.619, 3.848], [-1.539, 6.531, 3.848], [-3.079, 3.265, 3.848], [-0.001, 4.358, 5.393], [-1.536, 1.089, 5.388], [-3.079, 4.356, 5.388], [1.541, 5.442, 5.394], [3.082, 4.356, 5.393], [-4.618, 5.443, 5.381], [0.002, 0.002, 5.388], [-1.542, 5.444, 5.391], [1.54, 2.178, 6.929], [-0.002, 7.6, 6.925], [-1.54, 2.175, 6.939], [-3.076, 3.248, 6.925], [-1.538, 6.529, 6.943], [0.002, 3.259, 6.934], [3.076, 3.258, 6.934], [1.539, 6.529, 6.944], [-4.617, 5.412, 8.409], [4.609, 5.427, 8.456], [0.001, 0.033, 8.443], [-3.079, 4.383, 8.448], [-1.53, 5.432, 8.474], [1.537, 5.45, 8.501], [3.078, 4.359, 8.486], [0.002, 4.353, 8.491], [0.26, 6.726, 9.817], [2.694, 6.734, 9.83], [-2.201, 6.736, 9.877], [-0.998, 2.361, 9.89], [1.479, 2.305, 9.923], [1.474, 4.64, 10.74], [-0.994, 4.658, 10.818], [3.935, 4.655, 10.858], [-3.453, 4.61, 10.922], [0.237, 0.244, 10.93], [1.474, 7.021, 12.012], [0.236, 2.729, 12.003], [2.711, 2.726, 12.006], [-2.23, 2.698, 12.011], [-0.978, 7.042, 12.012], [0.246, 5.068, 13.003], [2.698, 5.074, 13.015], [-2.214, 5.088, 13.03], [-0.994, 0.741, 13.043], [-4.684, 5.104, 13.046], [0.251, 7.472, 14.151], [3.941, 3.116, 14.15], [-3.451, 3.118, 14.157], [-0.996, 3.117, 14.158], [1.469, 3.116, 14.155], [1.473, 5.484, 15.181], [-0.982, 5.483, 15.18], [3.93, 5.488, 15.194], [0.24, 1.133, 15.202], [-3.447, 5.485, 15.192], [2.699, 3.52, 16.287], [0.23, 3.521, 16.306], [-0.981, 7.874, 16.285], [-4.669, 3.521, 16.305], [-2.22, 3.526, 16.324], [-2.216, 5.894, 17.331], [1.48, 1.542, 17.341], [0.24, 5.894, 17.335], [2.703, 5.9, 17.346], [-0.99, 1.547, 17.349]]}, "structure_relaxed_in_r2scan": {"lattice_angstrom": [[6.157, 4.354, 0.0], [-6.157, 4.354, 0.0], [0.868, 2.172, 31.532]], "species": ["Cu", "Cu", "Cu", "Cu", "Cu", "Cu", "Cu", "Cu", "Cu", "Cu", "Cu", "Cu", "Cu", "Cu", "Cu", "Cu", "Cu", "Cu", "Cu", "Cu", "Si", "Si", "Si", "Si", "C", "C", "C", "C", "Si", "C", "C", "C", "C", "Si", "Si", "Si", "Si", "C", "Si", "C", "Si", "C", "Si", "C", "Si", "C", "Si", "C", "Si", "C", "Si", "C", "Si", "C", "Si", "C", "Si", "C", "Si", "C", "Si", "C", "Si", "C", "Si", "C", "Si", "C", "Si", "C", "Si", "C", "Si", "C", "Si", "C", "Si", "C", "Si", "C", "Si", "C", "Si", "C", "Si", "C", "Si", "C", "Si", "C", "Si", "C", "Si", "C", "Si", "C", "Si", "C", "Si", "C", "Si", "C", "Si", "C", "Si", "C", "C", "Si", "C", "C", "Si", "Si", "C", "C", "Si", "Si", "Cu", "Cu", "Cu", "Cu", "Cu", "Cu", "Cu", "Cu", "Cu", "Cu", "Cu", "Cu", "Cu", "Cu", "Cu", "Cu", "Cu", "Cu", "Cu", "Cu", "Cu", "Cu", "Cu", "Cu", "Cu", "Cu", "Cu", "Cu", "Cu", "Cu", "Cu", "Cu", "Cu", "Cu", "Cu", "Cu", "Cu", "Cu", "Cu", "Cu"], "cartesian_positions_angstrom": [[-3.076, 6.076, -13.103], [-0.598, 6.076, -13.07], [0.6, 1.724, -13.076], [-1.859, 1.731, -12.996], [1.861, 6.087, -12.991], [-4.3, 4.081, -12.029], [-1.849, 4.078, -12.027], [0.614, 4.069, -12.027], [5.548, 4.07, -12.032], [3.079, 4.065, -12.022], [-1.826, 6.426, -10.962], [1.832, 2.073, -10.964], [0.642, 6.466, -10.847], [-0.633, 2.11, -10.851], [3.083, 6.524, -10.684], [-0.597, 4.524, -9.886], [-5.551, 4.522, -9.892], [-3.074, 4.602, -9.878], [1.857, 4.456, -9.855], [4.307, 4.454, -9.862], [-1.541, 6.541, -8.49], [1.55, 2.184, -8.489], [1.538, 6.55, -8.455], [-1.532, 2.194, -8.455], [3.082, 3.284, -8.457], [0.0, 7.6, -8.435], [0.009, 3.243, -8.436], [-3.074, 3.221, -8.43], [-3.076, 4.351, -6.939], [-1.542, 5.436, -6.933], [-4.609, 5.435, -6.932], [1.537, 5.423, -6.925], [4.625, 5.423, -6.924], [-0.004, 4.351, -6.93], [0.01, -0.002, -6.931], [3.081, 4.353, -6.923], [1.54, 6.533, -5.39], [0.0, 3.265, -5.384], [-1.538, 6.534, -5.392], [-3.077, 3.264, -5.388], [-1.537, 2.18, -5.389], [3.08, 3.264, -5.382], [1.541, 2.18, -5.392], [0.003, 7.619, -5.384], [-3.079, 4.354, -3.848], [1.539, 5.442, -3.848], [0.0, 0.0, -3.848], [-1.539, 5.442, -3.848], [0.0, 4.354, -3.848], [-1.539, 1.088, -3.848], [3.079, 4.354, -3.848], [1.539, 1.088, -3.848], [-1.539, 6.531, -2.309], [-3.079, 3.265, -2.309], [1.539, 2.177, -2.309], [0.0, 7.619, -2.309], [1.539, 6.531, -2.309], [0.0, 3.265, -2.309], [-1.539, 2.177, -2.309], [3.079, 3.265, -2.309], [-6.157, 4.354, -0.77], [-1.539, 5.442, -0.77], [3.079, 4.354, -0.77], [1.539, 1.088, -0.77], [-3.079, 4.354, -0.77], [1.539, 5.442, -0.77], [0.0, 4.354, -0.77], [-1.539, 1.088, -0.77], [1.539, 2.177, 0.77], [0.0, 7.619, 0.77], [-1.539, 2.177, 0.77], [3.079, 3.265, 0.77], [-1.539, 6.531, 0.77], [-3.079, 3.265, 0.77], [1.539, 6.531, 0.77], [0.0, 3.265, 0.77], [3.079, 4.354, 2.309], [1.539, 1.088, 2.309], [0.0, 4.354, 2.309], [-1.539, 1.088, 2.309], [-6.157, 4.354, 2.309], [-1.539, 5.442, 2.309], [-3.079, 4.354, 2.309], [1.539, 5.442, 2.309], [-1.539, 2.177, 3.848], [3.079, 3.265, 3.848], [1.539, 6.531, 3.848], [0.0, 3.265, 3.848], [1.539, 2.177, 3.848], [0.0, 7.619, 3.848], [-1.539, 6.531, 3.848], [-3.079, 3.265, 3.848], [-0.002, 4.359, 5.388], [-1.536, 1.088, 5.386], [-3.081, 4.356, 5.386], [1.54, 5.441, 5.393], [3.08, 4.358, 5.388], [-4.62, 5.442, 5.382], [0.0, 0.002, 5.386], [-1.543, 5.441, 5.387], [1.536, 2.181, 6.923], [-0.004, 7.598, 6.922], [-1.542, 2.177, 6.93], [-3.08, 3.247, 6.921], [-1.542, 6.528, 6.934], [-0.001, 3.262, 6.926], [3.074, 3.259, 6.924], [1.536, 6.526, 6.941], [-4.623, 5.414, 8.402], [4.612, 5.423, 8.435], [-0.002, 0.029, 8.445], [-3.088, 4.382, 8.446], [-1.544, 5.424, 8.451], [1.534, 5.444, 8.495], [3.08, 4.364, 8.467], [-0.007, 4.363, 8.47], [0.261, 6.761, 9.874], [2.687, 6.758, 9.865], [-2.19, 6.74, 9.877], [-1.014, 2.376, 9.882], [1.478, 2.332, 9.912], [1.475, 4.671, 10.762], [-0.984, 4.67, 10.823], [3.937, 4.666, 10.845], [-3.442, 4.645, 10.918], [0.244, 0.289, 10.925], [1.479, 7.034, 12.034], [0.236, 2.722, 12.007], [2.713, 2.72, 12.008], [-2.228, 2.699, 12.022], [-0.976, 7.05, 12.023], [0.25, 5.066, 13.001], [2.702, 5.07, 13.008], [-2.206, 5.089, 13.031], [-0.995, 0.742, 13.039], [-4.677, 5.103, 13.049], [0.256, 7.479, 14.16], [3.944, 3.119, 14.157], [-3.444, 3.129, 14.172], [-0.993, 3.123, 14.173], [1.471, 3.118, 14.162], [1.476, 5.477, 15.182], [-0.976, 5.477, 15.19], [3.933, 5.48, 15.194], [0.244, 1.13, 15.204], [-3.438, 5.481, 15.204], [2.706, 3.507, 16.302], [0.235, 3.514, 16.33], [-0.973, 7.86, 16.303], [-4.664, 3.513, 16.333], [-2.216, 3.52, 16.355], [-2.207, 5.882, 17.353], [1.488, 1.527, 17.351], [0.249, 5.879, 17.347], [2.708, 5.884, 17.353], [-0.985, 1.53, 17.356]]}}, {"contact_face": "(111)", "contact_strains_percent": [1.4, -0.6], "area_angstrom2": 67.0, "formula": "C60Cu84Si60", "electron_barrier_eV": 0.63, "hole_barrier_eV": 1.59, "interface_energy_J_per_m2": 2.46, "k_mesh": [4, 4, 1], "largest_force_eV_per_angstrom": 0.065, "relaxation_settled": true, "thickest_mixed_layer_angstrom": 0.0, "contact_atoms": 84, "contact_atoms_over_3.6_angstrom_from_the_semiconductors": 60, "structure_from_the_learned_potential": {"lattice_angstrom": [[-6.157, 4.354, 0.0], [-3.079, -8.707, 0.0], [-0.727, -2.926, 33.188]], "species": ["Cu", "Cu", "Cu", "Cu", "Cu", "Cu", "Cu", "Cu", "Cu", "Cu", "Cu", "Cu", "Cu", "Cu", "Cu", "Cu", "Cu", "Cu", "Cu", "Cu", "Cu", "Cu", "Cu", "Cu", "C", "C", "C", "C", "Si", "Si", "C", "Si", "Si", "Si", "Si", "Si", "Si", "C", "Si", "C", "Si", "C", "C", "C", "Si", "C", "Si", "C", "Si", "C", "Si", "C", "Si", "C", "Si", "C", "Si", "C", "Si", "C", "Si", "C", "Si", "C", "Si", "C", "Si", "C", "Si", "C", "Si", "C", "Si", "C", "Si", "C", "Si", "C", "Si", "C", "Si", "C", "Si", "C", "Si", "C", "Si", "C", "Si", "C", "Si", "C", "Si", "C", "Si", "C", "Si", "C", "Si", "C", "Si", "C", "Si", "C", "Si", "C", "Si", "C", "Si", "C", "Si", "C", "Si", "C", "Si", "C", "Si", "C", "Si", "C", "Si", "C", "Si", "C", "C", "C", "C", "Si", "C", "Si", "C", "Si", "Si", "Si", "Si", "Si", "Si", "Si", "C", "C", "Si", "C", "C", "C", "Cu", "Cu", "Cu", "Cu", "Cu", "Cu", "Cu", "Cu", "Cu", "Cu", "Cu", "Cu", "Cu", "Cu", "Cu", "Cu", "Cu", "Cu", "Cu", "Cu", "Cu", "Cu", "Cu", "Cu", "Cu", "Cu", "Cu", "Cu", "Cu", "Cu", "Cu", "Cu", "Cu", "Cu", "Cu", "Cu", "Cu", "Cu", "Cu", "Cu", "Cu", "Cu", "Cu", "Cu", "Cu", "Cu", "Cu", "Cu", "Cu", "Cu", "Cu", "Cu", "Cu", "Cu", "Cu", "Cu", "Cu", "Cu", "Cu", "Cu"], "cartesian_positions_angstrom": [[-8.644, -3.627, -12.548], [-5.732, 2.589, -12.531], [-6.257, -2.498, -12.533], [-2.174, -5.377, -12.496], [-1.682, -0.311, -12.482], [-6.048, 0.033, -12.483], [-1.92, -2.878, -12.426], [-3.672, 1.139, -12.446], [-3.967, -1.382, -12.424], [-4.483, -6.433, -12.416], [-4.244, -3.918, -12.361], [-6.554, -4.982, -12.381], [-7.75, -2.508, -10.638], [-0.999, -1.658, -10.548], [-5.15, 1.178, -10.504], [-5.535, -1.338, -10.463], [-3.939, -7.779, -10.407], [-6.001, -6.392, -10.376], [-3.339, -2.718, -10.334], [-3.5, -5.207, -10.364], [-8.109, -4.87, -10.294], [-3.113, -0.182, -10.249], [-5.707, -3.892, -10.053], [-7.4, 0.213, -10.04], [-6.153, 3.241, -8.504], [-6.138, -5.395, -8.485], [-6.187, -1.056, -8.464], [-3.09, -1.136, -8.446], [-4.592, 2.224, -8.428], [-4.6, -6.468, -8.407], [-3.069, -5.447, -8.401], [-4.649, -2.129, -8.38], [-1.555, -2.163, -8.38], [-7.7, -2.12, -8.378], [-3.083, -8.71, -6.983], [-3.08, -0.012, -6.958], [-6.156, -4.349, -6.948], [-1.546, 1.067, -6.94], [-6.151, 0.019, -6.947], [-4.604, 1.081, -6.935], [-3.082, -4.34, -6.927], [-7.698, -3.289, -6.925], [-4.629, -3.273, -6.902], [-1.536, -3.278, -6.894], [-4.619, -2.168, -5.375], [-6.156, -5.444, -5.398], [-4.616, 2.18, -5.389], [-6.157, -1.083, -5.397], [-1.539, -2.166, -5.374], [-3.08, -5.444, -5.387], [-4.618, -6.534, -5.39], [-3.08, -1.083, -5.39], [-7.697, -2.178, -5.386], [-6.157, 3.271, -5.406], [-3.079, 0.0, -3.848], [-4.618, -3.265, -3.848], [-6.157, -4.354, -3.848], [-4.618, 1.088, -3.848], [0.0, 0.0, -3.848], [-1.539, -3.265, -3.848], [-3.079, -4.354, -3.848], [-1.539, 1.088, -3.848], [-6.157, 0.0, -3.848], [-7.696, -3.265, -3.848], [-4.618, -6.531, -2.309], [-3.079, -1.088, -2.309], [-4.618, -2.177, -2.309], [-6.157, -5.442, -2.309], [-7.696, -2.177, -2.309], [-6.157, 3.265, -2.309], [-1.539, -2.177, -2.309], [-3.079, -5.442, -2.309], [-4.618, 2.177, -2.309], [-6.157, -1.088, -2.309], [-3.079, -4.354, -0.77], [-1.539, 1.088, -0.77], [-3.079, 0.0, -0.77], [-4.618, -3.265, -0.77], [-6.157, 0.0, -0.77], [-7.696, -3.265, -0.77], [0.0, 0.0, -0.77], [-1.539, -3.265, -0.77], [-6.157, -4.354, -0.77], [-4.618, 1.088, -0.77], [-1.539, -2.177, 0.77], [-3.079, -5.442, 0.77], [-4.618, -6.531, 0.77], [-3.079, -1.088, 0.77], [-4.618, 2.177, 0.77], [-6.157, -1.088, 0.77], [-7.696, -2.177, 0.77], [-6.157, 3.265, 0.77], [-4.618, -2.177, 0.77], [-6.157, -5.442, 0.77], [0.0, 0.0, 2.309], [-1.539, -3.265, 2.309], [-3.079, -4.354, 2.309], [-1.539, 1.088, 2.309], [-6.157, -4.354, 2.309], [-4.618, 1.088, 2.309], [-6.157, 0.0, 2.309], [-7.696, -3.265, 2.309], [-3.079, 0.0, 2.309], [-4.618, -3.265, 2.309], [-7.696, -2.177, 3.848], [-6.157, 3.265, 3.848], [-1.539, -2.177, 3.848], [-3.079, -5.442, 3.848], [-4.618, -2.177, 3.848], [-6.157, -5.442, 3.848], [-4.618, 2.177, 3.848], [-6.157, -1.088, 3.848], [-4.618, -6.531, 3.848], [-3.079, -1.088, 3.848], [-6.157, 0.004, 5.388], [-7.697, -3.261, 5.388], [-0.0, 0.0, 5.388], [-1.538, -3.264, 5.396], [-3.078, -0.001, 5.388], [-4.62, -3.261, 5.395], [-6.159, -4.346, 5.376], [-4.618, 1.089, 5.398], [-3.078, -4.346, 5.381], [-1.538, 1.088, 5.391], [-6.16, -5.458, 6.899], [-3.072, -5.452, 6.914], [-3.076, -1.112, 6.923], [-4.615, -6.514, 6.936], [-6.166, 3.244, 6.929], [-7.694, -2.173, 6.946], [-6.152, -1.096, 6.934], [-4.62, 2.18, 6.956], [-1.541, -2.184, 6.959], [-4.619, -2.174, 6.962], [-6.17, -4.325, 8.377], [-3.059, 0.036, 8.398], [-3.088, -4.308, 8.392], [-3.082, -8.645, 8.399], [-4.632, -7.6, 8.423], [-7.698, -3.288, 8.424], [-6.152, 0.042, 8.43], [-4.627, -3.286, 8.457], [-4.59, 1.092, 8.481], [-1.537, -3.265, 8.483], [-3.264, 2.227, 9.949], [-1.442, -1.935, 10.111], [-8.061, -2.619, 10.31], [-1.695, -4.458, 10.353], [-3.882, -2.988, 10.373], [-4.004, -5.588, 10.355], [-5.812, -1.507, 10.383], [-1.288, 0.613, 10.408], [-5.392, 1.042, 10.467], [-5.333, 3.54, 10.493], [-3.49, -0.579, 10.586], [-6.077, -4.133, 10.666], [-0.669, -0.754, 12.418], [-7.302, -1.469, 12.425], [-7.011, 1.079, 12.421], [-3.186, -4.379, 12.413], [-3.433, -6.932, 12.441], [-5.476, -5.521, 12.5], [-2.907, -1.896, 12.495], [-2.681, 0.724, 12.496], [-4.697, 2.189, 12.508], [-4.986, -0.367, 12.532], [-5.221, -2.876, 12.546], [-7.566, -3.98, 12.559], [-9.035, -3.921, 14.548], [-4.903, -6.815, 14.556], [-2.092, -0.65, 14.535], [-2.34, -3.206, 14.526], [-2.607, -5.734, 14.503], [-6.951, -5.35, 14.566], [-4.133, 0.822, 14.564], [-4.383, -1.716, 14.585], [-4.64, -4.272, 14.538], [-6.204, 2.263, 14.511], [-6.46, -0.283, 14.538], [-6.705, -2.796, 14.566], [-1.255, 0.55, 16.618], [-3.293, 2.007, 16.621], [-3.542, -0.524, 16.626], [-3.804, -3.078, 16.612], [-4.066, -5.617, 16.598], [-5.358, 3.443, 16.593], [-5.609, 0.91, 16.584], [-5.862, -1.621, 16.622], [-6.112, -4.156, 16.609], [-1.507, -1.994, 16.578], [-1.773, -4.549, 16.583], [-8.185, -2.72, 16.594], [-2.716, 0.678, 18.718], [-4.774, 2.094, 18.649], [-5.003, -0.43, 18.667], [-5.267, -2.965, 18.681], [-5.52, -5.509, 18.664], [-0.678, -0.8, 18.651], [-7.093, 0.994, 18.605], [-7.344, -1.537, 18.658], [-7.596, -4.068, 18.632], [-2.956, -1.876, 18.67], [-3.235, -4.434, 18.673], [-3.494, -6.955, 18.677]]}, "structure_relaxed_in_r2scan": {"lattice_angstrom": [[-6.157, 4.354, 0.0], [-3.079, -8.707, 0.0], [-0.713, -2.883, 33.132]], "species": ["Cu", "Cu", "Cu", "Cu", "Cu", "Cu", "Cu", "Cu", "Cu", "Cu", "Cu", "Cu", "Cu", "Cu", "Cu", "Cu", "Cu", "Cu", "Cu", "Cu", "Cu", "Cu", "Cu", "Cu", "C", "C", "C", "C", "Si", "Si", "C", "Si", "Si", "Si", "Si", "Si", "Si", "C", "Si", "C", "Si", "C", "C", "C", "Si", "C", "Si", "C", "Si", "C", "Si", "C", "Si", "C", "Si", "C", "Si", "C", "Si", "C", "Si", "C", "Si", "C", "Si", "C", "Si", "C", "Si", "C", "Si", "C", "Si", "C", "Si", "C", "Si", "C", "Si", "C", "Si", "C", "Si", "C", "Si", "C", "Si", "C", "Si", "C", "Si", "C", "Si", "C", "Si", "C", "Si", "C", "Si", "C", "Si", "C", "Si", "C", "Si", "C", "Si", "C", "Si", "C", "Si", "C", "Si", "C", "Si", "C", "Si", "C", "Si", "C", "Si", "C", "Si", "C", "C", "C", "C", "Si", "C", "Si", "C", "Si", "Si", "Si", "Si", "Si", "Si", "Si", "C", "C", "Si", "C", "C", "C", "Cu", "Cu", "Cu", "Cu", "Cu", "Cu", "Cu", "Cu", "Cu", "Cu", "Cu", "Cu", "Cu", "Cu", "Cu", "Cu", "Cu", "Cu", "Cu", "Cu", "Cu", "Cu", "Cu", "Cu", "Cu", "Cu", "Cu", "Cu", "Cu", "Cu", "Cu", "Cu", "Cu", "Cu", "Cu", "Cu", "Cu", "Cu", "Cu", "Cu", "Cu", "Cu", "Cu", "Cu", "Cu", "Cu", "Cu", "Cu", "Cu", "Cu", "Cu", "Cu", "Cu", "Cu", "Cu", "Cu", "Cu", "Cu", "Cu", "Cu"], "cartesian_positions_angstrom": [[-8.66, -3.617, -12.521], [-5.752, 2.595, -12.508], [-6.276, -2.488, -12.511], [-2.194, -5.369, -12.474], [-1.696, -0.304, -12.466], [-6.07, 0.041, -12.459], [-1.933, -2.87, -12.418], [-3.701, 1.142, -12.437], [-3.988, -1.37, -12.404], [-4.504, -6.429, -12.403], [-4.264, -3.917, -12.365], [-6.575, -4.974, -12.359], [-7.767, -2.478, -10.632], [-1.032, -1.638, -10.54], [-5.17, 1.189, -10.486], [-5.548, -1.31, -10.435], [-3.961, -7.778, -10.382], [-6.027, -6.381, -10.359], [-3.373, -2.717, -10.34], [-3.538, -5.205, -10.346], [-8.129, -4.852, -10.283], [-3.127, -0.178, -10.224], [-5.718, -3.889, -10.068], [-7.45, 0.22, -10.093], [-6.146, 3.237, -8.48], [-6.13, -5.414, -8.46], [-6.17, -1.084, -8.426], [-3.079, -1.15, -8.433], [-4.59, 2.223, -8.425], [-4.586, -6.471, -8.409], [-3.052, -5.456, -8.384], [-4.644, -2.145, -8.376], [-1.538, -2.171, -8.384], [-7.686, -2.13, -8.386], [-3.078, -8.71, -6.972], [-3.074, -0.009, -6.956], [-6.15, -4.351, -6.941], [-1.539, 1.067, -6.937], [-6.142, 0.016, -6.942], [-4.598, 1.079, -6.934], [-3.074, -4.34, -6.922], [-7.692, -3.293, -6.922], [-4.619, -3.28, -6.895], [-1.528, -3.28, -6.892], [-4.616, -2.168, -5.377], [-6.152, -5.446, -5.393], [-4.612, 2.182, -5.392], [-6.153, -1.084, -5.392], [-1.535, -2.165, -5.376], [-3.077, -5.445, -5.384], [-4.615, -6.533, -5.392], [-3.076, -1.085, -5.389], [-7.694, -2.176, -5.389], [-6.154, 3.269, -5.401], [-3.079, 0.0, -3.848], [-4.618, -3.265, -3.848], [-6.157, -4.354, -3.848], [-4.618, 1.088, -3.848], [0.0, 0.0, -3.848], [-1.539, -3.265, -3.848], [-3.079, -4.354, -3.848], [-1.539, 1.088, -3.848], [-6.157, 0.0, -3.848], [-7.696, -3.265, -3.848], [-4.618, -6.531, -2.309], [-3.079, -1.088, -2.309], [-4.618, -2.177, -2.309], [-6.157, -5.442, -2.309], [-7.696, -2.177, -2.309], [-6.157, 3.265, -2.309], [-1.539, -2.177, -2.309], [-3.079, -5.442, -2.309], [-4.618, 2.177, -2.309], [-6.157, -1.088, -2.309], [-3.079, -4.354, -0.77], [-1.539, 1.088, -0.77], [-3.079, 0.0, -0.77], [-4.618, -3.265, -0.77], [-6.157, 0.0, -0.77], [-7.696, -3.265, -0.77], [0.0, 0.0, -0.77], [-1.539, -3.265, -0.77], [-6.157, -4.354, -0.77], [-4.618, 1.088, -0.77], [-1.539, -2.177, 0.77], [-3.079, -5.442, 0.77], [-4.618, -6.531, 0.77], [-3.079, -1.088, 0.77], [-4.618, 2.177, 0.77], [-6.157, -1.088, 0.77], [-7.696, -2.177, 0.77], [-6.157, 3.265, 0.77], [-4.618, -2.177, 0.77], [-6.157, -5.442, 0.77], [0.0, 0.0, 2.309], [-1.539, -3.265, 2.309], [-3.079, -4.354, 2.309], [-1.539, 1.088, 2.309], [-6.157, -4.354, 2.309], [-4.618, 1.088, 2.309], [-6.157, 0.0, 2.309], [-7.696, -3.265, 2.309], [-3.079, 0.0, 2.309], [-4.618, -3.265, 2.309], [-7.696, -2.177, 3.848], [-6.157, 3.265, 3.848], [-1.539, -2.177, 3.848], [-3.079, -5.442, 3.848], [-4.618, -2.177, 3.848], [-6.157, -5.442, 3.848], [-4.618, 2.177, 3.848], [-6.157, -1.088, 3.848], [-4.618, -6.531, 3.848], [-3.079, -1.088, 3.848], [-6.157, 0.006, 5.389], [-7.697, -3.262, 5.388], [-0.001, 0.001, 5.39], [-1.541, -3.266, 5.394], [-3.079, 0.0, 5.393], [-4.621, -3.26, 5.395], [-6.159, -4.346, 5.381], [-4.619, 1.088, 5.397], [-3.08, -4.345, 5.384], [-1.538, 1.087, 5.39], [-6.159, -5.462, 6.9], [-3.074, -5.454, 6.913], [-3.08, -1.115, 6.929], [-4.615, -6.516, 6.933], [-6.167, 3.239, 6.926], [-7.697, -2.17, 6.944], [-6.156, -1.096, 6.932], [-4.621, 2.18, 6.954], [-1.544, -2.186, 6.957], [-4.623, -2.173, 6.958], [-6.176, -4.337, 8.391], [-3.06, 0.035, 8.407], [-3.101, -4.318, 8.396], [-3.087, -8.656, 8.399], [-4.628, -7.621, 8.401], [-7.704, -3.302, 8.404], [-6.146, 0.043, 8.427], [-4.638, -3.297, 8.439], [-4.59, 1.086, 8.467], [-1.543, -3.281, 8.47], [-3.272, 2.202, 10.041], [-1.444, -1.941, 10.097], [-8.051, -2.63, 10.288], [-1.7, -4.453, 10.351], [-3.862, -2.98, 10.356], [-3.986, -5.603, 10.338], [-5.816, -1.521, 10.343], [-1.298, 0.608, 10.403], [-5.422, 1.038, 10.462], [-5.342, 3.542, 10.476], [-3.497, -0.568, 10.581], [-6.058, -4.136, 10.656], [-0.658, -0.764, 12.418], [-7.295, -1.476, 12.42], [-7.012, 1.07, 12.418], [-3.194, -4.386, 12.409], [-3.419, -6.94, 12.428], [-5.473, -5.53, 12.486], [-2.901, -1.892, 12.478], [-2.682, 0.72, 12.489], [-4.697, 2.183, 12.491], [-4.982, -0.378, 12.52], [-5.219, -2.879, 12.523], [-7.548, -3.987, 12.542], [-9.023, -3.922, 14.529], [-4.888, -6.815, 14.531], [-2.084, -0.645, 14.517], [-2.331, -3.204, 14.498], [-2.598, -5.724, 14.492], [-6.947, -5.348, 14.547], [-4.128, 0.824, 14.544], [-4.373, -1.715, 14.558], [-4.644, -4.272, 14.513], [-6.196, 2.265, 14.496], [-6.449, -0.285, 14.522], [-6.695, -2.796, 14.547], [-1.252, 0.563, 16.599], [-3.29, 2.016, 16.59], [-3.542, -0.513, 16.602], [-3.803, -3.069, 16.581], [-4.068, -5.605, 16.573], [-5.358, 3.458, 16.574], [-5.61, 0.924, 16.569], [-5.858, -1.609, 16.594], [-6.113, -4.144, 16.59], [-1.51, -1.982, 16.553], [-1.771, -4.531, 16.57], [-8.183, -2.704, 16.574], [-2.728, 0.701, 18.689], [-4.777, 2.125, 18.625], [-5.008, -0.403, 18.64], [-5.28, -2.94, 18.65], [-5.528, -5.485, 18.633], [-0.686, -0.777, 18.625], [-7.101, 1.026, 18.586], [-7.342, -1.509, 18.631], [-7.608, -4.039, 18.608], [-2.966, -1.85, 18.637], [-3.246, -4.408, 18.647], [-3.502, -6.929, 18.652]]}}, {"contact_face": "(110)", "contact_strains_percent": [-0.6, -0.6], "area_angstrom2": 53.6, "formula": "C46Cu60Si51", "electron_barrier_eV": 0.55, "hole_barrier_eV": 1.67, "interface_energy_J_per_m2": 2.47, "rough_electron_barriers_at_the_semiconductors_upper_and_lower_faces_from_the_field_in_its_middle_eV": [0.63, 0.46], "k_mesh": [4, 4, 1], "largest_force_eV_per_angstrom": 0.091, "relaxation_settled": true, "thickest_mixed_layer_angstrom": 0.0, "contact_atoms": 60, "contact_atoms_over_3.6_angstrom_from_the_semiconductors": 38, "structure_from_the_learned_potential": {"lattice_angstrom": [[6.157, 4.354, 0.0], [-6.157, 4.354, 0.0], [0.891, -3.415, 32.389]], "species": ["Cu", "Cu", "Cu", "Cu", "Cu", "Cu", "Cu", "Cu", "Cu", "Cu", "Cu", "Cu", "Cu", "Cu", "Cu", "Cu", "Cu", "Cu", "Cu", "Si", "Si", "C", "C", "Si", "Si", "Si", "C", "Si", "Si", "C", "C", "C", "Si", "C", "C", "Si", "C", "Si", "C", "Si", "Si", "Si", "C", "Si", "C", "Si", "C", "Si", "C", "Si", "C", "Si", "C", "Si", "C", "Si", "C", "Si", "C", "Si", "C", "Si", "C", "Si", "C", "Si", "C", "Si", "C", "Si", "C", "Si", "C", "Si", "C", "Si", "C", "Si", "C", "Si", "C", "Si", "C", "Si", "C", "Si", "C", "Si", "C", "Si", "C", "Si", "C", "Si", "C", "Si", "C", "Si", "C", "Si", "C", "Si", "C", "Si", "C", "Si", "Si", "C", "C", "Si", "Si", "C", "C", "Si", "Si", "Si", "Cu", "Cu", "Cu", "Cu", "Cu", "Cu", "Cu", "Cu", "Cu", "Cu", "Cu", "Cu", "Cu", "Cu", "Cu", "Cu", "Cu", "Cu", "Cu", "Cu", "Cu", "Cu", "Cu", "Cu", "Cu", "Cu", "Cu", "Cu", "Cu", "Cu", "Cu", "Cu", "Cu", "Cu", "Cu", "Cu", "Cu", "Cu", "Cu", "Cu", "Cu"], "cartesian_positions_angstrom": [[2.604, 5.215, -14.354], [-1.504, 3.762, -14.313], [4.662, 3.752, -14.308], [-3.564, 5.209, -14.302], [0.565, 2.265, -14.256], [0.569, 6.638, -14.229], [-1.492, 1.607, -13.084], [2.615, 3.06, -13.073], [-1.484, 5.933, -13.041], [-3.537, 3.082, -13.042], [0.51, 4.429, -13.024], [-5.66, 4.424, -12.926], [2.544, 5.28, -11.936], [-3.54, 5.281, -11.847], [4.588, 3.67, -11.716], [-1.517, 3.794, -11.693], [0.664, 2.344, -11.604], [0.552, 6.622, -11.581], [-1.45, 1.505, -10.655], [-5.959, 4.208, -10.151], [0.123, 4.168, -10.125], [1.491, 5.433, -10.054], [-4.536, 5.444, -10.049], [3.114, 4.415, -9.91], [-2.734, 4.636, -9.792], [1.544, 6.541, -8.532], [-0.032, 7.578, -8.528], [1.538, 2.165, -8.508], [-1.602, 6.46, -8.472], [-3.064, 3.298, -8.469], [0.001, 3.265, -8.471], [3.068, 3.266, -8.456], [-1.553, 2.183, -8.444], [1.548, 5.462, -6.957], [1.531, 1.082, -6.951], [-0.006, -0.019, -6.963], [4.62, 5.432, -6.931], [0.01, 4.364, -6.933], [-1.537, 5.435, -6.897], [3.074, 4.362, -6.916], [-3.082, 4.352, -6.903], [1.538, 6.531, -5.393], [0.004, 3.268, -5.396], [-1.536, 6.537, -5.379], [-3.08, 3.259, -5.381], [-1.535, 2.177, -5.386], [3.074, 3.264, -5.39], [1.534, 2.171, -5.395], [0.001, 7.622, -5.401], [-3.079, 4.354, -3.848], [1.539, 5.442, -3.848], [0.0, 0.0, -3.848], [-1.539, 5.442, -3.848], [0.0, 4.354, -3.848], [-1.539, 1.088, -3.848], [3.079, 4.354, -3.848], [1.539, 1.088, -3.848], [-1.539, 6.531, -2.309], [-3.079, 3.265, -2.309], [1.539, 2.177, -2.309], [0.0, 7.619, -2.309], [1.539, 6.531, -2.309], [0.0, 3.265, -2.309], [-1.539, 2.177, -2.309], [3.079, 3.265, -2.309], [-6.157, 4.354, -0.77], [-1.539, 5.442, -0.77], [3.079, 4.354, -0.77], [1.539, 1.088, -0.77], [-3.079, 4.354, -0.77], [1.539, 5.442, -0.77], [0.0, 4.354, -0.77], [-1.539, 1.088, -0.77], [1.539, 2.177, 0.77], [0.0, 7.619, 0.77], [-1.539, 2.177, 0.77], [3.079, 3.265, 0.77], [-1.539, 6.531, 0.77], [-3.079, 3.265, 0.77], [1.539, 6.531, 0.77], [0.0, 3.265, 0.77], [3.079, 4.354, 2.309], [1.539, 1.088, 2.309], [0.0, 4.354, 2.309], [-1.539, 1.088, 2.309], [-6.157, 4.354, 2.309], [-1.539, 5.442, 2.309], [-3.079, 4.354, 2.309], [1.539, 5.442, 2.309], [-1.539, 2.177, 3.848], [3.079, 3.265, 3.848], [1.539, 6.531, 3.848], [0.0, 3.265, 3.848], [1.539, 2.177, 3.848], [0.0, 7.619, 3.848], [-1.539, 6.531, 3.848], [-3.079, 3.265, 3.848], [0.013, 4.374, 5.347], [-1.545, 1.068, 5.358], [-3.082, 4.32, 5.451], [1.542, 5.456, 5.426], [3.072, 4.339, 5.437], [-4.615, 5.446, 5.418], [0.004, 0.021, 5.349], [-1.543, 5.416, 5.35], [-1.516, 2.173, 6.881], [-1.488, 6.485, 6.874], [-0.004, 3.312, 6.874], [-0.021, 7.673, 6.884], [1.513, 2.174, 6.994], [1.538, 6.575, 7.005], [-3.046, 3.221, 7.005], [3.109, 3.188, 6.998], [-0.445, 0.3, 8.2], [-0.382, 4.641, 8.201], [3.309, 3.82, 8.846], [-2.687, 3.937, 8.901], [1.557, 5.472, 9.146], [1.494, 1.116, 9.147], [-0.612, 2.482, 9.301], [-0.644, 6.835, 9.288], [-2.682, 6.155, 10.387], [1.514, 3.302, 10.406], [-4.675, 3.268, 10.417], [3.499, 6.085, 10.433], [-0.615, 4.648, 10.502], [5.554, 4.64, 10.52], [-2.668, 3.95, 11.638], [1.468, 1.08, 11.71], [1.452, 5.438, 11.741], [3.504, 3.948, 11.759], [-0.595, 2.487, 11.763], [-0.596, 6.833, 11.771], [1.46, 7.605, 13.001], [-0.609, 4.665, 13.01], [5.56, 4.676, 13.018], [-2.654, 6.115, 12.983], [3.505, 6.138, 12.997], [1.449, 3.24, 13.002], [-0.596, 6.856, 14.276], [-2.656, 3.948, 14.245], [3.499, 3.95, 14.275], [1.452, 1.062, 14.273], [1.452, 5.414, 14.286], [-0.598, 2.504, 14.288], [-2.656, 6.129, 15.525], [1.455, 7.587, 15.556], [1.452, 3.234, 15.57], [5.556, 4.685, 15.546], [-0.602, 4.683, 15.546], [3.5, 6.131, 15.548], [1.445, 1.05, 16.823], [-0.594, 6.867, 16.796], [-0.598, 2.516, 16.813], [3.498, 3.962, 16.802], [-2.659, 3.957, 16.787], [1.446, 5.401, 16.849]]}, "structure_relaxed_in_r2scan": {"lattice_angstrom": [[6.157, 4.354, 0.0], [-6.157, 4.354, 0.0], [0.867, -3.432, 32.436]], "species": ["Cu", "Cu", "Cu", "Cu", "Cu", "Cu", "Cu", "Cu", "Cu", "Cu", "Cu", "Cu", "Cu", "Cu", "Cu", "Cu", "Cu", "Cu", "Cu", "Si", "Si", "C", "C", "Si", "Si", "Si", "C", "Si", "Si", "C", "C", "C", "Si", "C", "C", "Si", "C", "Si", "C", "Si", "Si", "Si", "C", "Si", "C", "Si", "C", "Si", "C", "Si", "C", "Si", "C", "Si", "C", "Si", "C", "Si", "C", "Si", "C", "Si", "C", "Si", "C", "Si", "C", "Si", "C", "Si", "C", "Si", "C", "Si", "C", "Si", "C", "Si", "C", "Si", "C", "Si", "C", "Si", "C", "Si", "C", "Si", "C", "Si", "C", "Si", "C", "Si", "C", "Si", "C", "Si", "C", "Si", "C", "Si", "C", "Si", "C", "Si", "Si", "C", "C", "Si", "Si", "C", "C", "Si", "Si", "Si", "Cu", "Cu", "Cu", "Cu", "Cu", "Cu", "Cu", "Cu", "Cu", "Cu", "Cu", "Cu", "Cu", "Cu", "Cu", "Cu", "Cu", "Cu", "Cu", "Cu", "Cu", "Cu", "Cu", "Cu", "Cu", "Cu", "Cu", "Cu", "Cu", "Cu", "Cu", "Cu", "Cu", "Cu", "Cu", "Cu", "Cu", "Cu", "Cu", "Cu", "Cu"], "cartesian_positions_angstrom": [[2.614, 5.216, -14.356], [-1.493, 3.772, -14.334], [4.667, 3.761, -14.327], [-3.552, 5.218, -14.299], [0.575, 2.29, -14.275], [0.577, 6.65, -14.242], [-1.479, 1.626, -13.096], [2.624, 3.06, -13.075], [-1.479, 5.936, -13.062], [-3.518, 3.087, -13.046], [0.522, 4.446, -13.035], [-5.646, 4.448, -12.962], [2.573, 5.296, -11.933], [-3.532, 5.295, -11.839], [4.606, 3.67, -11.744], [-1.515, 3.779, -11.69], [0.645, 2.33, -11.627], [0.573, 6.634, -11.615], [-1.453, 1.464, -10.642], [-5.934, 4.18, -10.162], [0.128, 4.142, -10.132], [1.484, 5.433, -10.05], [-4.544, 5.442, -10.041], [3.099, 4.394, -9.915], [-2.712, 4.628, -9.8], [1.547, 6.544, -8.53], [-0.033, 7.577, -8.523], [1.536, 2.159, -8.503], [-1.612, 6.46, -8.472], [-3.062, 3.302, -8.46], [0.003, 3.257, -8.456], [3.063, 3.272, -8.446], [-1.56, 2.182, -8.452], [1.545, 5.464, -6.949], [1.531, 1.078, -6.944], [-0.012, -0.02, -6.96], [4.616, 5.43, -6.927], [0.007, 4.365, -6.93], [-1.54, 5.436, -6.892], [3.069, 4.365, -6.914], [-3.083, 4.352, -6.902], [1.536, 6.533, -5.393], [0.002, 3.268, -5.392], [-1.537, 6.534, -5.38], [-3.08, 3.259, -5.378], [-1.535, 2.177, -5.388], [3.073, 3.262, -5.388], [1.532, 2.171, -5.396], [-0.002, 7.622, -5.397], [-3.079, 4.354, -3.848], [1.539, 5.442, -3.848], [0.0, 0.0, -3.848], [-1.539, 5.442, -3.848], [0.0, 4.354, -3.848], [-1.539, 1.088, -3.848], [3.079, 4.354, -3.848], [1.539, 1.088, -3.848], [-1.539, 6.531, -2.309], [-3.079, 3.265, -2.309], [1.539, 2.177, -2.309], [0.0, 7.619, -2.309], [1.539, 6.531, -2.309], [0.0, 3.265, -2.309], [-1.539, 2.177, -2.309], [3.079, 3.265, -2.309], [-6.157, 4.354, -0.77], [-1.539, 5.442, -0.77], [3.079, 4.354, -0.77], [1.539, 1.088, -0.77], [-3.079, 4.354, -0.77], [1.539, 5.442, -0.77], [0.0, 4.354, -0.77], [-1.539, 1.088, -0.77], [1.539, 2.177, 0.77], [0.0, 7.619, 0.77], [-1.539, 2.177, 0.77], [3.079, 3.265, 0.77], [-1.539, 6.531, 0.77], [-3.079, 3.265, 0.77], [1.539, 6.531, 0.77], [0.0, 3.265, 0.77], [3.079, 4.354, 2.309], [1.539, 1.088, 2.309], [0.0, 4.354, 2.309], [-1.539, 1.088, 2.309], [-6.157, 4.354, 2.309], [-1.539, 5.442, 2.309], [-3.079, 4.354, 2.309], [1.539, 5.442, 2.309], [-1.539, 2.177, 3.848], [3.079, 3.265, 3.848], [1.539, 6.531, 3.848], [0.0, 3.265, 3.848], [1.539, 2.177, 3.848], [0.0, 7.619, 3.848], [-1.539, 6.531, 3.848], [-3.079, 3.265, 3.848], [0.018, 4.377, 5.337], [-1.54, 1.073, 5.358], [-3.081, 4.328, 5.441], [1.544, 5.46, 5.423], [3.077, 4.338, 5.435], [-4.616, 5.449, 5.413], [0.008, 0.021, 5.345], [-1.541, 5.418, 5.339], [-1.503, 2.191, 6.876], [-1.477, 6.483, 6.866], [-0.001, 3.327, 6.86], [-0.03, 7.685, 6.879], [1.512, 2.169, 7.003], [1.528, 6.58, 7.011], [-3.043, 3.215, 6.991], [3.111, 3.172, 6.994], [-0.498, 0.292, 8.209], [-0.371, 4.652, 8.19], [3.29, 3.831, 8.824], [-2.719, 3.912, 8.904], [1.565, 5.485, 9.135], [1.457, 1.116, 9.142], [-0.637, 2.492, 9.327], [-0.671, 6.858, 9.341], [-2.705, 6.142, 10.422], [1.52, 3.304, 10.425], [-4.681, 3.26, 10.461], [3.489, 6.079, 10.49], [-0.616, 4.659, 10.5], [5.582, 4.651, 10.556], [-2.663, 3.946, 11.659], [1.464, 1.081, 11.724], [1.443, 5.435, 11.755], [3.514, 3.939, 11.782], [-0.594, 2.49, 11.777], [-0.599, 6.831, 11.802], [1.46, 7.611, 13.027], [-0.608, 4.659, 13.029], [5.556, 4.674, 13.045], [-2.658, 6.107, 13.011], [3.501, 6.133, 13.024], [1.449, 3.242, 13.011], [-0.604, 6.85, 14.298], [-2.655, 3.942, 14.28], [3.491, 3.946, 14.309], [1.452, 1.066, 14.291], [1.446, 5.417, 14.305], [-0.606, 2.497, 14.304], [-2.661, 6.122, 15.556], [1.445, 7.587, 15.584], [1.44, 3.237, 15.589], [5.548, 4.682, 15.567], [-0.604, 4.683, 15.564], [3.494, 6.123, 15.588], [1.435, 1.051, 16.847], [-0.603, 6.86, 16.826], [-0.608, 2.512, 16.844], [3.488, 3.953, 16.844], [-2.666, 3.95, 16.827], [1.437, 5.402, 16.881]]}}, {"contact_face": "(100)", "contact_strains_percent": [5.4, -0.6], "area_angstrom2": 40.2, "formula": "C36Cu48Si36", "electron_barrier_eV": 0.7, "hole_barrier_eV": 1.52, "interface_energy_J_per_m2": 2.58, "k_mesh": [6, 4, 1], "largest_force_eV_per_angstrom": 0.037, "relaxation_settled": true, "thickest_mixed_layer_angstrom": 0.0, "contact_atoms": 48, "contact_atoms_over_3.6_angstrom_from_the_semiconductors": 36, "structure_from_the_learned_potential": {"lattice_angstrom": [[3.079, 4.354, 0.0], [-6.157, 4.354, 0.0], [2.308, 1.092, 32.748]], "species": ["Cu", "Cu", "Cu", "Cu", "Cu", "Cu", "Cu", "Cu", "Cu", "Cu", "Cu", "Cu", "C", "Si", "C", "C", "Si", "Si", "Si", "Si", "Si", "C", "C", "C", "Si", "C", "Si", "C", "Si", "C", "Si", "C", "Si", "C", "Si", "C", "Si", "C", "Si", "C", "Si", "C", "Si", "C", "Si", "C", "Si", "C", "Si", "C", "Si", "C", "Si", "C", "Si", "C", "Si", "C", "Si", "C", "Si", "C", "Si", "C", "Si", "C", "Si", "C", "Si", "C", "Si", "C", "C", "C", "C", "Si", "Si", "Si", "Si", "Si", "C", "C", "Si", "C", "Cu", "Cu", "Cu", "Cu", "Cu", "Cu", "Cu", "Cu", "Cu", "Cu", "Cu", "Cu", "Cu", "Cu", "Cu", "Cu", "Cu", "Cu", "Cu", "Cu", "Cu", "Cu", "Cu", "Cu", "Cu", "Cu", "Cu", "Cu", "Cu", "Cu", "Cu", "Cu", "Cu", "Cu", "Cu", "Cu"], "cartesian_positions_angstrom": [[-0.7, 3.83, -12.104], [-2.807, 5.277, -12.11], [-4.335, 3.117, -12.087], [1.349, 2.402, -12.061], [-2.222, 1.655, -12.02], [-0.231, 0.217, -11.997], [-1.026, 5.604, -10.457], [-0.371, 2.078, -10.336], [-2.551, 3.535, -10.356], [-3.051, 7.052, -10.344], [-4.577, 4.91, -10.271], [1.034, 4.382, -10.042], [0.038, 3.256, -8.499], [1.546, 2.189, -8.419], [-3.076, 3.282, -8.432], [-3.087, 7.587, -8.407], [-1.527, 6.614, -8.385], [-1.558, 2.254, -8.379], [0.002, 4.35, -6.969], [-0.002, 0.004, -6.953], [-3.075, 4.369, -6.938], [-1.529, 5.428, -6.927], [1.54, 5.433, -6.925], [-4.622, 5.422, -6.912], [-1.537, 6.535, -5.385], [-3.077, 3.269, -5.389], [-4.618, 6.535, -5.386], [-3.08, 7.622, -5.393], [-1.54, 2.183, -5.382], [0.0, 3.27, -5.402], [-3.079, 4.354, -3.848], [-1.539, 5.442, -3.848], [-6.157, 4.354, -3.848], [-4.618, 5.442, -3.848], [0.0, 4.354, -3.848], [-1.539, 1.088, -3.848], [-1.539, 6.531, -2.309], [-3.079, 3.265, -2.309], [-4.618, 6.531, -2.309], [-3.079, 7.619, -2.309], [-1.539, 2.177, -2.309], [0.0, 3.265, -2.309], [-3.079, 4.354, -0.77], [-1.539, 5.442, -0.77], [-6.157, 4.354, -0.77], [-4.618, 5.442, -0.77], [0.0, 4.354, -0.77], [-1.539, 1.088, -0.77], [-1.539, 6.531, 0.77], [-3.079, 3.265, 0.77], [-4.618, 6.531, 0.77], [-3.079, 7.619, 0.77], [-1.539, 2.177, 0.77], [0.0, 3.265, 0.77], [-3.079, 4.354, 2.309], [-1.539, 5.442, 2.309], [-6.157, 4.354, 2.309], [-4.618, 5.442, 2.309], [0.0, 4.354, 2.309], [-1.539, 1.088, 2.309], [-1.539, 6.531, 3.848], [-3.079, 3.265, 3.848], [-4.618, 6.531, 3.848], [-3.079, 7.619, 3.848], [-1.539, 2.177, 3.848], [0.0, 3.265, 3.848], [-3.08, 4.358, 5.383], [-1.54, 5.445, 5.4], [-6.155, 4.356, 5.386], [-4.617, 5.444, 5.387], [-0.001, 4.357, 5.388], [-1.541, 1.089, 5.391], [-0.004, 3.242, 6.913], [-3.079, 3.252, 6.923], [-3.069, 7.601, 6.927], [1.542, 2.19, 6.939], [-1.542, 2.178, 6.953], [-1.538, 6.524, 6.969], [-3.099, 4.424, 8.379], [0.014, 0.078, 8.388], [1.533, 5.407, 8.406], [-4.616, 5.453, 8.43], [0.007, 4.363, 8.421], [-1.502, 5.428, 8.498], [-0.507, 6.558, 10.047], [0.035, 2.733, 10.275], [-4.091, 5.72, 10.352], [1.564, 4.88, 10.347], [-1.91, 4.261, 10.334], [-2.566, 7.786, 10.463], [-1.774, 2.4, 11.998], [-3.76, 3.84, 12.019], [-0.194, 4.581, 12.062], [0.283, 0.947, 12.088], [1.807, 3.102, 12.11], [-2.244, 6.007, 12.104], [-4.059, 5.634, 13.785], [-1.994, 4.186, 13.796], [0.023, 2.744, 13.808], [-2.496, 7.834, 13.784], [-0.451, 6.387, 13.788], [1.582, 4.948, 13.785], [-3.793, 3.834, 15.517], [-1.751, 2.381, 15.534], [0.302, 0.93, 15.511], [-2.254, 6.014, 15.507], [-0.204, 4.57, 15.52], [1.85, 3.116, 15.488], [-0.464, 6.376, 17.258], [1.59, 4.918, 17.244], [-2.516, 7.827, 17.226], [-2.001, 4.2, 17.238], [0.061, 2.752, 17.229], [-4.056, 5.654, 17.215], [-0.21, 4.545, 18.968], [1.856, 3.097, 18.958], [-2.284, 6.008, 18.944], [-1.725, 2.392, 18.959], [0.322, 0.944, 18.954], [-3.805, 3.858, 18.958]]}, "structure_relaxed_in_r2scan": {"lattice_angstrom": [[3.079, 4.354, 0.0], [-6.157, 4.354, 0.0], [2.3, 1.072, 32.754]], "species": ["Cu", "Cu", "Cu", "Cu", "Cu", "Cu", "Cu", "Cu", "Cu", "Cu", "Cu", "Cu", "C", "Si", "C", "C", "Si", "Si", "Si", "Si", "Si", "C", "C", "C", "Si", "C", "Si", "C", "Si", "C", "Si", "C", "Si", "C", "Si", "C", "Si", "C", "Si", "C", "Si", "C", "Si", "C", "Si", "C", "Si", "C", "Si", "C", "Si", "C", "Si", "C", "Si", "C", "Si", "C", "Si", "C", "Si", "C", "Si", "C", "Si", "C", "Si", "C", "Si", "C", "Si", "C", "C", "C", "C", "Si", "Si", "Si", "Si", "Si", "C", "C", "Si", "C", "Cu", "Cu", "Cu", "Cu", "Cu", "Cu", "Cu", "Cu", "Cu", "Cu", "Cu", "Cu", "Cu", "Cu", "Cu", "Cu", "Cu", "Cu", "Cu", "Cu", "Cu", "Cu", "Cu", "Cu", "Cu", "Cu", "Cu", "Cu", "Cu", "Cu", "Cu", "Cu", "Cu", "Cu", "Cu", "Cu"], "cartesian_positions_angstrom": [[-0.702, 3.846, -12.085], [-2.808, 5.289, -12.091], [-4.341, 3.133, -12.074], [1.344, 2.421, -12.051], [-2.218, 1.689, -12.01], [-0.237, 0.233, -11.986], [-1.024, 5.619, -10.448], [-0.374, 2.104, -10.324], [-2.553, 3.556, -10.33], [-3.052, 7.068, -10.34], [-4.59, 4.925, -10.244], [1.039, 4.388, -10.059], [0.046, 3.247, -8.484], [1.55, 2.174, -8.422], [-3.075, 3.272, -8.402], [-3.08, 7.572, -8.393], [-1.519, 6.604, -8.391], [-1.561, 2.256, -8.371], [0.004, 4.347, -6.963], [-0.0, -0.003, -6.946], [-3.075, 4.368, -6.926], [-1.528, 5.424, -6.927], [1.543, 5.428, -6.925], [-4.621, 5.416, -6.907], [-1.536, 6.535, -5.387], [-3.077, 3.267, -5.382], [-4.619, 6.534, -5.387], [-3.08, 7.618, -5.39], [-1.54, 2.183, -5.382], [0.001, 3.266, -5.398], [-3.079, 4.354, -3.848], [-1.539, 5.442, -3.848], [-6.157, 4.354, -3.848], [-4.618, 5.442, -3.848], [0.0, 4.354, -3.848], [-1.539, 1.088, -3.848], [-1.539, 6.531, -2.309], [-3.079, 3.265, -2.309], [-4.618, 6.531, -2.309], [-3.079, 7.619, -2.309], [-1.539, 2.177, -2.309], [0.0, 3.265, -2.309], [-3.079, 4.354, -0.77], [-1.539, 5.442, -0.77], [-6.157, 4.354, -0.77], [-4.618, 5.442, -0.77], [0.0, 4.354, -0.77], [-1.539, 1.088, -0.77], [-1.539, 6.531, 0.77], [-3.079, 3.265, 0.77], [-4.618, 6.531, 0.77], [-3.079, 7.619, 0.77], [-1.539, 2.177, 0.77], [0.0, 3.265, 0.77], [-3.079, 4.354, 2.309], [-1.539, 5.442, 2.309], [-6.157, 4.354, 2.309], [-4.618, 5.442, 2.309], [0.0, 4.354, 2.309], [-1.539, 1.088, 2.309], [-1.539, 6.531, 3.848], [-3.079, 3.265, 3.848], [-4.618, 6.531, 3.848], [-3.079, 7.619, 3.848], [-1.539, 2.177, 3.848], [0.0, 3.265, 3.848], [-3.077, 4.359, 5.382], [-1.537, 5.443, 5.398], [-6.152, 4.358, 5.388], [-4.613, 5.444, 5.382], [0.001, 4.357, 5.387], [-1.538, 1.086, 5.389], [0.001, 3.238, 6.907], [-3.069, 3.25, 6.924], [-3.063, 7.602, 6.926], [1.549, 2.192, 6.924], [-1.534, 2.172, 6.946], [-1.532, 6.524, 6.962], [-3.092, 4.434, 8.368], [0.029, 0.071, 8.395], [1.547, 5.394, 8.396], [-4.604, 5.45, 8.4], [0.016, 4.354, 8.42], [-1.486, 5.424, 8.482], [-0.496, 6.561, 10.059], [0.023, 2.745, 10.24], [-4.092, 5.737, 10.326], [1.57, 4.885, 10.342], [-1.91, 4.285, 10.323], [-2.568, 7.787, 10.45], [-1.783, 2.408, 11.985], [-3.757, 3.862, 11.999], [-0.196, 4.587, 12.048], [0.28, 0.957, 12.069], [1.802, 3.098, 12.096], [-2.246, 6.021, 12.092], [-4.071, 5.638, 13.776], [-1.996, 4.203, 13.792], [0.015, 2.75, 13.789], [-2.499, 7.847, 13.773], [-0.46, 6.396, 13.774], [1.577, 4.953, 13.774], [-3.798, 3.84, 15.51], [-1.756, 2.389, 15.525], [0.293, 0.938, 15.52], [-2.265, 6.024, 15.513], [-0.21, 4.578, 15.514], [1.843, 3.117, 15.476], [-0.47, 6.382, 17.268], [1.578, 4.922, 17.245], [-2.522, 7.836, 17.237], [-2.011, 4.201, 17.243], [0.05, 2.763, 17.235], [-4.064, 5.655, 17.229], [-0.224, 4.551, 18.986], [1.848, 3.106, 18.96], [-2.294, 6.01, 18.966], [-1.734, 2.391, 18.974], [0.305, 0.952, 18.974], [-3.818, 3.857, 18.976]]}}], "notes_on_the_results": {"notes": ["the search could add or remove atoms at the chemical potentials given, as if from a reservoir, and the interface energy includes what that gained; had the two crystals been their only source, with pure elements left over, the same cells would give 2.51 J/m², or less if those elements reacted in turn"]}, "run_times": ["structure search with the learned potential PET-MAD, 7 runs (111 to 204 atoms): 770 to 1,329 s each on 16 vCPUs (AMD EPYC).", "r²SCAN relaxation in our DFT code, 4 runs (120 to 204 atoms): 100 to 203 s each on 16 vCPUs (AMD EPYC, Intel Xeon).", "r²SCAN single point in our DFT code (156 atoms): 659 s on 16 vCPUs (AMD EPYC).", "r²SCAN single point in our DFT code, 3 runs (120 to 204 atoms): 174 to 513 s each on 16 vCPUs (AMD EPYC)."]}